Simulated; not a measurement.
{"formula": "YPt2In2", "space_group": "P4/nmm", "property": "optical response and colour of a metal", "method": {"name": "r²SCAN", "program": "dft", "known_error": "In our tests on 21 metals, its reflectance near 633 nm missed the measured one by 4 percentage points in the median, but by 19 to 28 in copper, TiN and AuAl₂, and in an earlier test by 38 in VN."}, "notes": ["The spectrum is that of independent particles, without local fields or spin–orbit coupling. The free electrons' damping isn't calculated, but taken as 0.1 eV. The transitions between bands are smeared by 0.1 eV, and their lifetimes, which would smooth peaks and dips, are left out.", "A reflectance is a flat surface's at normal incidence, and the colour is that of its mirror reflection in daylight. They and ε are means over polarisations. The film is free-standing and has that mean ε, and the sunlight is AM1.5G. The sphere is far smaller than the wavelength, and a value for a range is a mean over photon energy. The dip is the lowest clear local minimum from 390 to 750 nm, and its place is only rough.", "The lowest plasmon is taken as the first energy at which ε₁ rises through zero with an ε₂ under 2, or under 5 if that zero is sharp. The strongest peak of energy loss can lie far higher. Over 8 eV ε₁ often grazes zero, so the plasmon can be many eV wide, and another zero could have counted. Its energy hasn't been tested against measurement."], "caution": "The crystal's structure or ground state is in some doubt; see the notes after the results.", "structure": {"origin_choice": 2, "cell": {"a": 4.179, "c": 12.239}, "sites": [["Y", "2c", 0.25, 0.25, 0.2671], ["Pt", "2a", 0.75, 0.25, 0], ["Pt", "2c", 0.25, 0.25, 0.6515], ["In", "2b", 0.75, 0.25, 0.5], ["In", "2c", 0.25, 0.25, 0.865]], "relaxed_in": "r²SCAN", "starting_structure": "a guess, made by putting other elements into a known structure and scaling its cell"}, "values": {"unscreened_plasma_energy_of_free_electrons_eV": 4.4, "least_unscreened_plasma_energy_over_polarisations_eV": 2.68, "polarisation_of_plasmon_and_onset": "across c", "lowest_plasmon_eV": 12.1, "interband_onset_eV": null, "reflectance_percent": {"450 nm": 41, "550 nm": 49, "633 nm": 58, "650 nm": 60}, "permittivity_at_633_nm": {"ε1": -6.1, "ε2": 13}, "dip_in_reflectance": {"wavelength_nm": 420, "reflectance_percent": 39}, "interband_ε2": {"0.5 eV": 61, "0.75 eV": 54, "1 eV": 35, "1.25 eV": 30, "1.5 eV": 26, "2 eV": 12, "3 eV": 10, "5 eV": 7.2}, "plasmonic_quality_−ε1/ε2_at_633_nm": 0.49, "colour_CIELAB": {"L*": 76, "a*": 5, "b*": 9, "C*": 10}, "sunlight_absorbed_by_an_opaque_piece_percent": 40, "daylight_through_a_10_nm_film_percent": 37, "width_of_hyperbolic_range_eV": 0.0, "absorption_of_a_small_sphere_in_water_um2_per_um3": {"400 to 700 nm": 22, "700 to 1350 nm": 5.1}, "mean_interband_ε2_from_800_to_2500_nm": 40}, "ground_state": {"method": "r²SCAN", "program": "dft", "energy_above_hull_meV_per_atom": 153, "magnetic_order": "none"}, "notes_on_the_results": {"notes": ["The free electrons' plasma energy is 4.40 eV (5.0 across c and 2.7 along c). The plasmon is given for light polarised across c, where the crystal conducts best. That polarisation's ε₁ first rises through zero at 2.47 eV, but with an ε₂ of 10 that is too damped to count as a plasmon. The lowest zero that is sharp, or has little loss, is the plasmon at 12.10 eV.", "Up to 8 eV, the mean ε₂ of the transitions between bands has local peaks of 63 at 0.6 eV and 12 at 3.4 eV. For light polarised across c, the ε₂ of the transitions between bands is already over 1 at 0.3 eV, the lowest energy that is looked at, so no onset is given. A clear window, in which it stays under 1 just above the plasmon, is looked for only where the plasmon lies under 5 eV.", "At 633 nm, depending on the polarisation, it reflects 56% across c and 62% along c, a contrast of 6 points.", "The absorption of a small sphere of it in water has no strong, clear peak between 0.5 and 5 eV, but rises to 69 μm² per μm³ by 5 eV. The sphere's plasmon needs ε₁ near −3.5 and a small ε₂.", "From 3.34 eV to 3.77 eV, ε₁ is negative for one polarisation and positive for another, and that is the widest of several such stretches. But to count as hyperbolic it has to be larger in size than ε₂ in both, and no such range is 0.05 eV wide. Within that stretch it comes nearest at 3.52 eV, where ε is −1.3 + 9.9i across c and 2.8 + 15i along c.", "The remaining notes are on the crystal's structure and ground state.", "Another structure of this formula, one built by analogy with a form of CePt₂In₂, in space group P2_1/m, lies 129 meV per atom below the crystal."]}, "run_times": {"this_property": ["r²SCAN single point with independent-particle optics (10 atoms, 288 k-points, 167 bands, k·p interpolation between the k-points): 2.7 min on 4 vCPUs (Intel Xeon)."]}}